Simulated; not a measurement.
{"formula": "Dy2CuGe4O12", "space_group": "P-1", "property": "electronic permittivity and Born charges", "method": {"name": "HSE06 perturbation theory, with the ions held, on the structure from r²SCAN, in its magnetic order", "program": "our DFT code", "known_error": "In our tests of HSE06 on 15 magnetic insulators, beside four in which it gave no value or didn't finish, the electronic permittivity was typically 6% from the measured one, and no crystal's mean error was much over 10%, except in two compounds of Eu, whose values were 20 and 51% too high, but no tested crystal had 4f in the core."}, "notes": ["The indices and the reflectance, at normal incidence, hold well below the gap and above the vibrations, and the polarisability is by Clausius and Mossotti's relation. A single permittivity is a mean over directions, and the single index and the reflectance follow from the mean electronic permittivity. The principal indices are listed lowest first, and the birefringence is their spread.", "Tensors have x along a and y in the plane of a and b, and a Born tensor is that of the atom at its site's listed position, with a row for each direction of the field. An element's sites are numbered in the structure's order.", "The structure's stability wasn't tested in HSE06.", "The remaining notes are on the crystal's structure and ground state.", "Dy is calculated as trivalent, with its 4f electrons held in the core, so their moment and levels are left out. Its PAW file is pslibrary's, regenerated with an added f projector that was set by agreement with VASP.", "r²SCAN can choose the wrong magnetic order, or give one to a crystal that really has none."], "caution": "The crystal's structure or ground state is in some doubt; see the notes after the results.", "structure": {"cell": {"a": 4.921, "b": 7.199, "c": 7.908, "alpha": 66.46, "beta": 87.18, "gamma": 77.35}, "sites": [["Dy", "2i", 0.0476, 0.7686, 0.4532], ["Cu", "1a", 0, 0, 0], ["Ge", "2i", 0.4203, 0.3826, 0.7951], ["Ge", "2i", 0.461, 0.1665, 0.2229], ["O", "2i", 0.218, 0.4222, 0.6062], ["O", "2i", 0.228, 0.0651, 0.3885], ["O", "2i", 0.2476, 0.0076, 0.7977], ["O", "2i", 0.2525, 0.7736, 0.1918], ["O", "2i", 0.2664, 0.3046, 0.0103], ["O", "2i", 0.4134, 0.6556, 0.7137]], "relaxed_in": "r²SCAN", "starting_structure": "a measured one from the Crystallography Open Database"}, "values": {"electronic_permittivity": 3.23, "refractive_index": 1.8, "principal_refractive_indices": [1.756, 1.809, 1.826], "birefringence": 0.071, "reflectance_below_the_gap": 0.081, "electronic_polarisability_Å3_per_formula_unit": 25.5, "electronic_permittivity_tensor": [[3.14, -0.09, 0.01], [-0.09, 3.23, -0.03], [0.01, -0.03, 3.32]], "born_charges_e": [{"site": "Dy", "mean": 3.84, "tensor": [[3.62, 0.01, 0.06], [0.06, 4.03, 0.02], [0.18, 0.04, 3.85]]}, {"site": "Cu", "mean": 2.03, "tensor": [[2.14, -0.47, -0.06], [-0.59, 1.61, -0.07], [-0.11, -0.16, 2.34]]}, {"site": "Ge1", "mean": 3.41, "tensor": [[3.03, -0.04, 0.28], [-0.15, 3.68, -0.46], [-0.06, -0.1, 3.51]]}, {"site": "Ge2", "mean": 3.46, "tensor": [[3.3, -0.04, -0.28], [0.15, 3.47, 0.3], [0.02, 0.03, 3.6]]}, {"site": "O1", "mean": -2.02, "tensor": [[-1.97, -0.33, -0.68], [-0.38, -2.18, 0.16], [-0.57, 0.25, -1.92]]}, {"site": "O2", "mean": -2.09, "tensor": [[-2.16, -0.08, 0.81], [-0.14, -2.06, -0.13], [0.73, -0.26, -2.03]]}, {"site": "O3", "mean": -1.9, "tensor": [[-1.94, 0.58, 0.08], [0.71, -1.86, -0.04], [0.06, -0.06, -1.89]]}, {"site": "O4", "mean": -1.91, "tensor": [[-2.01, 0.74, 0.03], [0.77, -1.76, 0.01], [0, 0.05, -1.96]]}, {"site": "O5", "mean": -1.8, "tensor": [[-1.36, -0.04, -0.02], [-0.06, -1.26, 0.08], [-0.03, 0.08, -2.78]]}, {"site": "O6", "mean": -2.0, "tensor": [[-1.57, -0.57, -0.24], [-0.67, -2.86, 0.1], [-0.28, 0.05, -1.56]]}]}, "ground_state": {"method": "r²SCAN", "program": "our DFT code", "energy_above_hull_meV_per_atom": 24, "magnetic_order_without_4f_moments": "ferromagnetic", "kind_of_order_is_decided_in_this_method": false}, "notes_on_the_results": {"notes": ["The remaining notes are on the crystal's structure and ground state.", "The magnetic order is undecided, since the lowest states are too close to rank with confidence.", "The gap depends on the order: in r²SCAN and on the same k-points, another state, with opposed spins and no net moment, has a gap that is 0.08 eV wider.", "Without a U, the gap in r²SCAN of a compound with moments on an open d shell can be several times too narrow."]}, "run_times": {"this_property": ["Our DFT code, HSE06 single point (19 atoms, 24 k-points, spin-polarised): 4.2 min on 16 vCPUs (Intel Xeon).", "Our DFT code, HSE06 DFPT permittivity and Born charges with their ground state (19 atoms, 24 k-points, spin-polarised): 19 min on 32 vCPUs (Intel Xeon).", "Together these used 11 vCPU-hours."]}}